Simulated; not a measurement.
{"formula": "C12H10CuN2O8", "space_group": "P-1", "property": "relaxed structure and formation energy", "method": {"name": "r²SCAN+rVV10", "program": "dft", "known_error": "On molecular and organic crystals with hydrogen in our tests, none with a Hubbard U, it put 14 formation energies 0.1 eV per atom below their measured enthalpies, and made volumes 5% too small, on average. Its competing phases and elements may have used any of our builds. Put on one zero, their energies agreed within 0.13 meV per atom in nine of ten, but about one magnetic run in fifty ended in another state."}, "notes": ["The hull is built from a list of measured and predicted phases of these elements, in the same method. Most of those were relaxed by a learned potential and then loosely by DFT, which in a few left the potential's cell as it was.", "In our tests the cohesive energies of 22 transition metals missed by 0.4 eV per atom on average, and a compound carries its elements' errors in proportion.", "The formation energy leaves out zero-point energy, which matters with so much hydrogen.", "The cohesive energy is relative to free atoms, and not to free molecules.", "An organic compound can lie far above the hull and still keep, since its bonds change only over high barriers.", "The groups are judged by their atoms' distances, and leave out bonds to metals.", "A label such as N1 counts that element's sites, in the structure's order.", "The formation energy is relative to N₂ molecules, H₂ molecules, fcc Cu, graphite and O₂ molecules.", "Our list of phases has no other structure of this formula, so none was compared.", "r²SCAN binds monovalent Cu in oxides too weakly against divalent Cu and the metal, by about 0.1 eV for each Cu atom in our test against measurement. So it makes Cu₂O unstable against CuO and Cu, though the real one is stable.", "Without a U, the gap in r²SCAN+rVV10 of a compound with moments on an open d shell can be several times too narrow.", "r²SCAN+rVV10 can choose the wrong magnetic order, or give one to a crystal that really has none."], "structure": {"cell": {"a": 4.683, "b": 9.13, "c": 14.312, "alpha": 88.68, "beta": 82.49, "gamma": 75.4}, "sites": [["N", "2i", 0.1678, 0.1387, 0.3358], ["N", "2i", 0.3335, 0.6521, 0.779], ["H", "2i", 0.1009, 0.2678, 0.4084], ["H", "2i", 0.1148, 0.7981, 0.2688], ["H", "2i", 0.1972, 0.0581, 0.9617], ["H", "2i", 0.2761, 0.3324, 0.6809], ["H", "2i", 0.2972, 0.6593, 0.067], ["H", "2i", 0.3716, 0.1665, -0.0002], ["H", "2i", 0.3393, 0.5994, 0.4408], ["H", "2i", 0.4383, 0.1139, 0.5393], ["H", "2i", 0.4101, 0.3802, 0.011], ["H", "2i", 0.4704, 0.1705, 0.8486], ["Cu", "2i", 0.1205, 0.7613, 0.893], ["C", "2i", 0.0211, 0.4936, 0.8428], ["C", "2i", 0.071, 0.014, 0.3359], ["C", "2i", 0.1738, 0.9932, 0.5897], ["C", "2i", 0.1956, 0.8991, 0.2692], ["C", "2i", 0.2462, 0.525, 0.7671], ["C", "2i", 0.3415, 0.3988, 0.3667], ["C", "2i", 0.3565, 0.4321, 0.6885], ["C", "2i", 0.3848, 0.1632, 0.2714], ["C", "2i", 0.423, 0.9178, 0.2029], ["C", "2i", 0.435, 0.5303, 0.3784], ["C", "2i", 0.4669, 0.3052, 0.2846], ["C", "2i", 0.4755, 0.9489, 0.8005], ["O", "2i", 0.0743, 0.6209, 0.1606], ["O", "2i", 0.064, 0.407, 0.0902], ["O", "2i", 0.1435, 0.3648, 0.432], ["O", "2i", 0.2099, 0.1168, 0.0174], ["O", "2i", 0.2629, 0.1181, 0.5902], ["O", "2i", 0.2648, 0.9362, 0.8663], ["O", "2i", 0.2838, 0.8878, 0.5328], ["O", "2i", 0.4084, 0.6965, 0.0114]], "relaxed_in": "r²SCAN+rVV10", "before_relaxation": {"source": "a measured one from the Crystallography Open Database", "space_group": "P-1", "cell": {"a": 4.785, "b": 9.33, "c": 14.53, "alpha": 89.81, "beta": 81.07, "gamma": 77.5}, "sites": [["N", "2i", 0.1638, 0.1382, 0.3349], ["N", "2i", 0.334, 0.6554, 0.7783], ["H", "2i", 0.0998, 0.2877, 0.4171], ["H", "2i", 0.1239, 0.8165, 0.2685], ["H", "2i", 0.1964, 0.0724, 0.9677], ["H", "2i", 0.2991, 0.3499, 0.6831], ["H", "2i", 0.3004, 0.664, 0.0512], ["H", "2i", 0.3405, 0.1579, 0.0102], ["H", "2i", 0.3496, 0.5886, 0.4276], ["H", "2i", 0.423, 0.108, 0.548], ["H", "2i", 0.467, 0.3649, 0.02], ["H", "2i", 0.495, 0.1536, 0.8406], ["Cu", "2i", 0.1188, 0.7642, 0.8925], ["C", "2i", 0.0198, 0.4994, 0.8419], ["C", "2i", 0.0689, 0.0142, 0.3338], ["C", "2i", 0.1772, 0.9936, 0.5917], ["C", "2i", 0.1923, 0.9025, 0.2681], ["C", "2i", 0.2486, 0.5289, 0.7666], ["C", "2i", 0.3379, 0.3977, 0.3652], ["C", "2i", 0.3624, 0.4362, 0.69], ["C", "2i", 0.3817, 0.1622, 0.2708], ["C", "2i", 0.4165, 0.9218, 0.2029], ["C", "2i", 0.4296, 0.5268, 0.3758], ["C", "2i", 0.4631, 0.3034, 0.2851], ["C", "2i", 0.4815, 0.9474, 0.8007], ["O", "2i", 0.07, 0.6141, 0.1606], ["O", "2i", 0.0718, 0.3997, 0.0936], ["O", "2i", 0.138, 0.3656, 0.431], ["O", "2i", 0.2007, 0.1191, 0.0159], ["O", "2i", 0.2714, 0.1115, 0.5909], ["O", "2i", 0.2718, 0.9337, 0.8672], ["O", "2i", 0.2772, 0.8875, 0.535], ["O", "2i", 0.3961, 0.6965, 0.0075]]}}, "values": {"formation_energy_eV_per_atom": -0.542, "energy_above_hull_meV_per_atom": 168, "cohesive_energy_eV_per_atom": 5.16, "band_gap_eV": 1.71, "gap_is_direct": true, "least_direct_gap_eV": 1.71, "density_g_per_cm3": 2.11, "volume_Å3_per_atom": 8.89, "magnetic_order": "antiferromagnetic", "kind_of_order_is_decided_in_this_method": true, "net_moment_μB_per_formula_unit": 0.0, "covalent_groups_of_non_metals_per_formula_unit": {"C12H6N2O6": 1, "H2O": 2}, "dimensions_of_bonding": 0, "is_polar": false, "nearest_neighbours_Å": {"H–O": 0.98, "H–C": 1.08, "C–O": 1.24, "N–C": 1.33, "Cu–O": 1.9}, "neighbours": {"N1": "2 C at 1.33 and 1.34 Å (122° apart)", "N2": "2 C at 1.34 and 1.35 Å (121° apart) and 1 Cu at 1.95 Å", "H1": "1 O at 1.03 Å, facing 1 N at 1.53 Å (O–H···N 150°)", "H2, H4, H7 and H10": "1 C at 1.08 Å", "H3, H5 and H8": "1 O at 0.99 to 1.02 Å, facing 1 O at 1.55 to 1.73 Å (O–H···O 166 to 176°)", "H6 and H9": "1 O at 0.98 Å, facing 1 O at 1.80 to 1.82 Å (O–H···O 142 to 163°)", "Cu": "4 O (3 at 1.90 to 1.99 and 1 at 2.28 Å) and 1 N at 1.95 Å [CuO₄N square pyramid]", "C1 and C3": "2 O at 1.24 to 1.31 Å (124° apart) and 1 C at 1.47 to 1.49 Å", "C2, C5, C8 and C11": "1 N at 1.33 to 1.35 Å and 2 C at 1.39 to 1.49 Å", "C4, C7, C9 and C10": "1 H at 1.08 Å and 2 C at 1.37 to 1.41 Å (C–C–C 118 to 122°)", "C6 and C12": "1 O at 1.30 to 1.32 Å and 2 C at 1.40 to 1.44 Å", "O1 and O7": "1 C at 1.24 Å", "O2 and O6": "1 C at 1.29 to 1.30 Å and 1 Cu at 1.90 to 1.94 Å (C–O–Cu 114 to 126°)", "O3 and O5": "1 H at 1.02 to 1.03 Å and 1 C at 1.31 to 1.32 Å", "O4": "2 H at 0.98 and 0.99 Å (107° apart) and 1 Cu at 1.99 Å", "O8": "2 H at 0.98 and 0.99 Å (111° apart) and 1 Cu at 2.28 Å"}, "lowest_mixture_of_other_formulas": [{"formula": "NH4HCO3", "space_group": "Pccn", "share_of_atoms": 0.606, "formation_energy_eV_per_atom": -0.965, "structure_is_from": "the Materials Project"}, {"formula": "C", "share_of_atoms": 0.273}, {"formula": "CO2", "space_group": "Pa-3", "share_of_atoms": 0.091, "formation_energy_eV_per_atom": -1.384, "structure_is_from": "the Materials Project"}, {"formula": "Cu", "share_of_atoms": 0.03}], "energy_above_that_mixture_meV_per_atom": 168}, "measured": ["Measured at an unlisted temperature: a = 4.785 Å, b = 9.330 Å, c = 14.530 Å, α = 89.81°, β = 81.07° and γ = 77.50° (Deng et al., CrystEngComm, 2015; COD 7219327). The relaxed volume is 6.1% smaller. In the measured cell, the relaxed fractional coordinates put every atom but H within 0.09 Å of its measured place, and every H within 0.33 Å. A measured place of H is often rough, above all where it was found with X-rays, which hardly see H and put it too near the atom that it is bonded to."], "notes_on_the_results": {"notes": ["DFT reaches this structure both by itself and after a learned potential has taken the relaxation's first steps. No distortion of lower symmetry was looked for, except any that an order of spins or orbitals brings, so the crystal may be unstable against one.", "Its volume ends 6% smaller than in the measured structure from which it began. The calculation leaves out thermal and zero-point expansion.", "The strongest bonds, judged by their lengths, form separate CuC₁₂O₈N₂H₁₀ groups, and the shortest contact between those is H–O at 1.55 Å. Between atoms other than H it is O–O at 2.57 Å.", "The band gap is direct, at the zone-boundary point k = (0.5, 0, 0.5). The conduction bands are as low at the zone-boundary point k = (0.5, 0, 0), to within 0.01 eV. Here k is in the reciprocal axes of the conventional cell."]}, "run_times": {"relaxation_and_ground_state": ["The learned potential PET-MAD, first guess at the structure, which DFT may not use (66 atoms): 34 s on 4 vCPUs (Intel Xeon).", "r²SCAN+rVV10 single point, 25 runs: from 6 s (66 atoms, 18 k-points, light settings) to 43 s (132 atoms, 12 k-points, spin-polarised, light settings) on 16 vCPUs, summing to 10 min.", "r²SCAN+rVV10 relaxation, 5 runs (66 atoms, spin-polarised): from 29 s (16 k-points, 2 steps) to 2.8 min (16 k-points, 15 steps) on 16 vCPUs (Intel Xeon), summing to 7.9 min.", "r²SCAN+rVV10 single point with band energies, 2 runs (66 atoms, 80 k-points, spin-polarised): 3.4 min (bands at 31 k-points) and 3.8 min (bands at 81 k-points) on 16 vCPUs (Intel Xeon).", "Together these used 6.8 vCPU-hours."]}}